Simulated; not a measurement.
{"formula": "Au2Sb", "space_group": "Cmcm", "property": "orbital make-up of the electronic states", "method": {"name": "r²SCAN, with Löwdin's projections of the states", "program": "our DFT code", "known_error": "In our tests on 61 crystals, our DFT code and VASP agreed within 0.05 eV on a centre and 1 point on a share nine times in ten, but another choice of orbitals often changes a share by 10 to 60% of itself, and typically moves a centre by 0.1 eV, or by 0.3 for an early metal's d and 0.7 for a metal's p."}, "notes": ["Our DFT code projects the states on free atoms' orbitals, made orthogonal by Löwdin's method, and our own script averages over energy, so counts and shares are approximate.", "A shell's centre is the mean energy of the middle 80% of its filled states, over all its element's atoms, and its marks are the means around their 10% and 90% points. Its count includes its share of the bonds, so a formally empty shell has one too.", "Energies are from the Fermi level, and states are counted down to −12 eV, or −17 for Sb 5s and Sb 5p. A shell may have gaps between its marks, so its centre is a mean and needn't be a level. Weight in a distant band can pull a mark far out, and the centre too.", "Densities of states are of both spins, and are converged to about 5%, except beside narrow peaks and in dips. Those at the Fermi level are averaged over about 0.1 eV, so beside a steep edge they take in its tail.", "The rest of the states lies in shells that aren't named, such as most elements' outer s, or in no orbital, as between the atoms. Most metals' empty p shells aren't projected on, so their neighbours' counts and shares take in part of that weight.", "These states are calculated without spin–orbit coupling, which would split Au 5d and Sb 5p."], "structure": {"cell": {"a": 3.727, "b": 11.815, "c": 5.676}, "sites": [["Au", "4a", 0, 0, 0], ["Au", "4c", 0, 0.3488, 0.25], ["Sb", "4c", 0, 0.6676, 0.25]], "relaxed_in": "r²SCAN", "starting_structure": "a calculated one from the Alexandria database"}, "values": {"filled_shells": {"Au 5d": {"electrons_per_atom": 9.7, "centre_eV": -4.63, "lower_mark_eV": -6.2, "upper_mark_eV": -2.9}, "Sb 5s": {"electrons_per_atom": 1.9, "centre_eV": -9.35, "lower_mark_eV": -11.4, "upper_mark_eV": -2.5}, "Sb 5p": {"electrons_per_atom": 3.3, "centre_eV": -3.91, "lower_mark_eV": -7.0, "upper_mark_eV": -0.6}}, "states_at_the_fermi_level_per_eV_per_atom": 0.38, "mean_states_per_eV_per_atom_in_ranges_from_the_fermi_level": {"−1.5 to 0 eV": 0.36, "−0.3 to 0 eV": 0.37, "0 to 0.3 eV": 0.41, "0 to 1.5 eV": 0.38}, "shares_at_the_fermi_level_percent": {"Sb 5p": 54, "Au 5d": 19, "Sb 5s": 3, "the rest": 24}, "states_at_the_fermi_level_per_eV_per_atom_of_its_element": {"Au 5d": 0.11, "Sb 5s": 0.036, "Sb 5p": 0.62}}, "ground_state": {"method": "r²SCAN", "program": "our DFT code", "energy_above_hull_meV_per_atom": 71, "magnetic_order": "none"}, "notes_on_the_results": {"notes": ["Within 1.5 eV of the Fermi level the density of states, per eV and atom and averaged over about 0.1 eV, is highest (0.42) at the lower end of that range. Within 1.5 eV of the Fermi level it is lowest (0.31) at −1.15 eV.", "The remaining notes are on the crystal's structure and ground state.", "Another structure of this formula, one from Alexandria in space group Pnma, lies 31 meV per atom below the crystal."]}, "run_times": {"this_property": ["Our DFT code, r²SCAN single point with density of states (6 atoms, 600 k-points, 4,332-point k-mesh for the density of states): 24 s on 16 vCPUs (AMD EPYC)."]}}